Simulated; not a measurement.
{"material": "amorphous SiO₂/largely crystalline HfO₂ with an oxide layer of 75% Ge and 25% Po", "family": "dipole layers between amorphous silica and largely crystalline hafnia", "design": {"dopant": "Po", "codopant": "Ge", "share": 75}, "added_cations_1e14_per_cm2": {"Ge": 5.44, "Po": 1.81}, "method": "Learned potentials made this structure. NEP89 quenched the two films, and PET-MAD relaxed them, and then, with every mass set to 25 u, melted the middle of the stack at 5000 K, held it at 3200 K for 4.5 ps, cooled it to 1400 K in 9 ps and then to 100 K, and relaxed it. r²SCAN at 500 eV (PAW, Γ point, dipole correction) then relaxed it for up to 12 steps, towards 0.12 eV/Å. Atoms tagged 0 stayed where the potentials put them, and those tagged 2 moved as one body. The undoped stacks' and crystalline oxides' values were calculated beforehand in the DFT code, with the same PAW files. A threshold shift is the vacuum step of a blank, which is the same stack with a layer of HfO₂, less this stack's.", "check_against_measurements": "This method missed its check: for six elements, differences between mean shifts were 0.32 V off, where 0.25 was allowed and predicting no change gives 0.44. That supports a large change's direction, and not its size. The other quantities are unchecked. No measured shift was compared for Ge. No measured shift was compared for Po.", "limits": "There is no silicon channel, gate metal or fixed charge, and the layer was put at the interface by hand. The potentials have no explicit long-range electrostatics. PET-MAD's energies favour large dipoles more than r²SCAN's do, so it probably exaggerates differences between layers. The slab's free faces can set its gap. The melt's height is fixed by an assumed volume for each oxide, which the added thickness mostly repeats.", "note": "This is one small glass. Its step scatters from glass to glass by 0.6 to 1.2 V, depending on the layer, so only the mean of many is a prediction. A state's shares are as the DFT code divides it among the atoms, and another division would give other shares.", "zero_of_the_shifts": "The blank only adds HfO₂ to HfO₂, which should shift nothing, yet its vacuum step lies 0.26 ± 0.05 V from that of the stack with no layer, for an unknown cause. So the zero of these shifts is unsure by about that much, and those from the blank were mostly more negative than the measured ones.", "threshold_shift_of_all_cells_V": {"mean": -0.609, "standard_error": 0.074, "cells": 126, "mean_from_the_stack_with_no_layer": -0.348}, "r2SCAN": {"vacuum_step_hafnia_less_silica_eV": 0.68, "slab_gap_eV": 2.46, "highest_filled_state_shares": {"O": 0.95, "Si": 0.0, "Hf": 0.04, "Po": 0.0, "Ge": 0.0}, "lowest_empty_state_shares": {"O": 0.45, "Si": 0.04, "Hf": 0.0, "Po": 0.5, "Ge": 0.01}, "threshold_shift_V": -1.454, "largest_force_left_eV_per_angstrom": 0.803, "dopants": {"Ge": {"effective_coordination_number": 3.87, "oxygen_bond_angstrom": 1.749, "share_of_its_oxygens_on_Si": 0.44, "share_of_its_oxygens_on_Hf": 0.22}, "Po": {"effective_coordination_number": 2.98, "oxygen_bond_angstrom": 2.033, "share_of_its_oxygens_on_Si": 0.67, "share_of_its_oxygens_on_Hf": 0.33}}, "Si_O_Si_bridges": 40, "oxygens_on_one_Si": 16, "O_O_bonds": 0}, "structure_from_the_learned_potentials": {"cell_angstrom": [10.5, 10.5, 29.0], "elements": "O O O O O O Si O O O O Si O Si O O O O O O Si Si O O O Si O O Si Si O O Si O O O Si Si O O O Si O Si O Si O O O O O Si Si Si O O Si Si O Si O Si O Si O O O Si O O O Si O O O Hf O O O Hf Hf Hf O O O Hf Hf O O O O O O O O O O O Hf O O Hf O Hf O Hf O O Hf Hf O O Hf O O Hf Hf Hf O O O O O Hf Hf Hf O O O O O O Hf O O O Hf Hf O O Hf Hf O O Po Ge Ge O Ge O O O O O O O O O Ge Ge Po O O O O O O Ge", "tags": "100011010110110101000100011010111101001101001011100110001101101100100010121122221211212212122221111112212112212121122112222121111212211211122212111111111111111111111111", "positions_angstrom": [[2.846, 8.008, 14.86], [0.661, 9.747, 8.057], [6.392, 0.08, 5.792], [7.056, 6.276, 7.682], [8.612, 9.897, 9.807], [6.954, 4.183, 9.728], [3.548, 4.322, 8.304], [2.159, 1.85, 11.664], [1.014, 5.761, 5.434], [0.483, 7.491, 13.919], [7.044, 10.257, 16.03], [2.032, 4.522, 5.733], [2.806, 6.681, 11.686], [7.028, 9.464, 9.796], [0.21, 8.219, 5.939], [8.698, 2.268, 9.423], [8.786, 9.761, 6.782], [3.647, 5.333, 9.554], [6.623, 9.384, 8.206], [3.448, 2.837, 8.951], [7.683, 5.137, 8.613], [6.301, 0.996, 11.861], [4.848, 4.446, 7.334], [6.923, 8.059, 5.856], [3.56, 4.6, 5.081], [10.183, 6.455, 9.394], [5.359, 6.15, 11.418], [0.083, 6.417, 7.845], [1.777, 9.809, 9.194], [8.781, 2.547, 7.806], [6.916, 8.198, 10.841], [3.605, 4.197, 11.993], [2.977, 8.259, 11.32], [2.386, 8.463, 9.808], [0.452, 0.403, 5.679], [6.838, 0.132, 13.109], [10.4, 6.648, 6.235], [6.131, 1.59, 6.359], [9.058, 3.95, 11.532], [8.986, 6.716, 12.64], [1.228, 3.154, 5.284], [6.92, 3.295, 16.842], [7.602, 1.926, 6.919], [0.953, 1.858, 6.245], [0.567, 5.538, 10.43], [5.069, 4.354, 5.728], [8.667, 6.004, 9.572], [6.261, 0.207, 10.447], [7.197, 2.319, 11.647], [2.431, 1.623, 6.854], [10.278, 2.245, 7.299], [9.858, 9.321, 10.58], [7.971, 3.189, 10.571], [3.51, 1.493, 8.047], [5.62, 2.829, 5.407], [5.017, 1.381, 7.513], [9.584, 8.108, 13.372], [5.736, 7.682, 11.907], [8.871, 6.285, 5.749], [3.886, 5.542, 11.149], [10.328, 7.954, 9.94], [7.275, 6.494, 6.09], [5.829, 7.751, 13.506], [1.392, 7.416, 15.348], [2.263, 4.556, 7.345], [8.531, 4.134, 7.674], [0.612, 0.58, 13.615], [10.399, 9.663, 6.611], [6.222, 5.468, 5.335], [3.064, 0.186, 8.856], [4.413, 6.329, 16.316], [7.186, 9.444, 6.671], [0.711, 10.393, 10.453], [3.984, 10.276, 23.907], [0.656, 9.105, 19.612], [9.238, 8.274, 19.726], [9.221, 2.63, 21.905], [7.481, 7.836, 23.861], [7.487, 10.279, 23.909], [5.732, 3.877, 23.489], [5.673, 2.735, 19.78], [7.483, 1.219, 22.384], [7.411, 9.266, 19.732], [7.546, 1.449, 20.205], [3.982, 2.584, 23.856], [0.789, 9.956, 17.707], [3.987, 6.464, 22.383], [9.234, 0.1, 22.095], [3.45, 3.799, 16.305], [3.981, 5.027, 23.915], [2.285, 6.291, 18.366], [2.227, 2.623, 21.904], [0.487, 5.023, 23.919], [9.229, 7.877, 21.904], [5.736, 0.101, 22.092], [7.351, 4.007, 20.048], [9.312, 4.21, 18.51], [5.893, 6.521, 18.397], [2.06, 2.594, 19.741], [7.549, 6.786, 20.289], [9.282, 6.765, 18.375], [5.736, 9.129, 23.481], [5.73, 2.627, 21.901], [4.172, 5.452, 18.299], [7.482, 5.028, 23.919], [9.12, 2.732, 19.845], [0.652, 4.033, 20.206], [0.477, 2.581, 23.86], [9.231, 3.878, 23.494], [5.772, 8.052, 19.748], [5.735, 5.348, 22.099], [3.908, 1.452, 20.282], [7.484, 6.467, 22.389], [4.07, 6.6, 20.152], [4.029, 9.179, 20.083], [2.238, 9.126, 23.482], [0.488, 6.461, 22.387], [7.295, 0.086, 18.05], [0.664, 8.347, 16.403], [2.243, 7.873, 21.897], [7.476, 2.585, 23.862], [3.991, 7.834, 23.855], [9.235, 5.351, 22.107], [2.365, 7.93, 19.716], [3.984, 1.215, 22.382], [0.418, 5.405, 18.807], [0.532, 6.753, 20.32], [9.248, 9.83, 18.157], [0.279, 1.532, 20.248], [0.492, 7.832, 23.853], [5.625, 1.232, 18.474], [2.235, 5.345, 22.097], [9.235, 9.13, 23.487], [5.559, 9.206, 17.939], [0.422, 0.908, 16.376], [0.485, 10.272, 23.912], [7.654, 5.43, 18.591], [3.931, 0.081, 18.537], [5.969, 2.697, 15.627], [2.232, 0.097, 22.093], [0.483, 1.213, 22.386], [2.233, 3.877, 23.489], [2.663, 9.013, 17.949], [5.736, 7.876, 21.897], [4.77, 8.1, 15.587], [1.486, 0.345, 12.198], [7.861, 10.499, 14.558], [4.782, 1.467, 11.994], [4.265, 2.276, 15.752], [2.238, 9.296, 12.325], [3.801, 3.845, 19.488], [3.912, 0.764, 16.446], [1.38, 5.787, 15.629], [3.396, 2.308, 14.186], [4.52, 8.64, 11.36], [7.852, 2.121, 17.545], [0.689, 3.282, 14.833], [5.818, 3.89, 17.998], [3.562, 2.544, 12.507], [1.706, 4.102, 16.088], [10.375, 5.218, 12.348], [8.811, 1.496, 14.492], [8.691, 8.909, 14.412], [1.311, 3.796, 17.742], [9.774, 9.195, 12.159], [2.093, 1.0, 18.476], [7.657, 4.698, 16.591], [0.009, 1.631, 14.927]]}, "structure_after_r2SCAN": {"cell_angstrom": [10.5, 10.5, 29.0], "elements": "O O O O O O Si O O O O Si O Si O O O O O O Si Si O O O Si O O Si Si O O Si O O O Si Si O O O Si O Si O Si O O O O O Si Si Si O O Si Si O Si O Si O Si O O O Si O O O Si O O O Hf O O O Hf Hf Hf O O O Hf Hf O O O O O O O O O O O Hf O O Hf O Hf O Hf O O Hf Hf O O Hf O O Hf Hf Hf O O O O O Hf Hf Hf O O O O O O Hf O O O Hf Hf O O Hf Hf O O Po Ge Ge O Ge O O O O O O O O O Ge Ge Po O O O O O O Ge", "tags": "100011010110110101000100011010111101001101001011100110001101101100100010121122221211212212122221111112212112212121122112222121111212211211122212111111111111111111111111", "positions_angstrom": [[2.464, 8.025, 14.866], [0.661, 9.747, 8.057], [6.392, 0.08, 5.792], [7.056, 6.276, 7.682], [8.493, 10.077, 9.81], [7.005, 4.129, 9.734], [3.548, 4.322, 8.304], [2.204, 1.813, 11.178], [1.014, 5.761, 5.434], [0.243, 7.53, 13.678], [6.504, 10.043, 15.802], [2.032, 4.522, 5.733], [2.722, 6.77, 11.724], [6.946, 9.536, 9.79], [0.21, 8.219, 5.939], [8.772, 2.252, 9.388], [8.786, 9.761, 6.782], [3.554, 5.337, 9.549], [6.623, 9.384, 8.206], [3.448, 2.837, 8.951], [7.683, 5.137, 8.613], [6.206, 1.103, 11.722], [4.848, 4.446, 7.334], [6.923, 8.059, 5.856], [3.56, 4.6, 5.081], [10.143, 6.543, 9.388], [5.244, 6.156, 11.354], [0.083, 6.417, 7.845], [1.744, 9.84, 9.215], [8.781, 2.547, 7.806], [6.842, 8.22, 10.735], [3.272, 4.315, 12.024], [2.914, 8.34, 11.359], [2.313, 8.487, 9.841], [0.452, 0.403, 5.679], [6.313, 0.147, 12.99], [10.4, 6.648, 6.235], [6.131, 1.59, 6.359], [9.144, 3.939, 11.46], [8.76, 6.644, 12.514], [1.228, 3.154, 5.284], [6.246, 3.128, 16.471], [7.602, 1.926, 6.919], [0.953, 1.858, 6.245], [0.526, 5.752, 10.506], [5.069, 4.354, 5.728], [8.652, 6.008, 9.562], [6.034, 0.237, 10.355], [7.494, 2.075, 11.61], [2.431, 1.623, 6.854], [10.278, 2.245, 7.299], [9.754, 9.427, 10.509], [8.056, 3.137, 10.562], [3.51, 1.493, 8.047], [5.62, 2.829, 5.407], [5.017, 1.381, 7.513], [9.276, 8.077, 13.212], [5.7, 7.684, 11.845], [8.871, 6.285, 5.749], [3.747, 5.611, 11.155], [10.162, 8.091, 9.763], [7.275, 6.494, 6.09], [5.916, 7.765, 13.398], [1.014, 7.348, 15.165], [2.263, 4.556, 7.345], [8.531, 4.134, 7.674], [0.108, 0.942, 12.961], [10.399, 9.663, 6.611], [6.222, 5.468, 5.335], [3.064, 0.186, 8.856], [3.819, 6.103, 16.122], [7.186, 9.444, 6.671], [0.647, 10.415, 10.408], [3.416, 10.133, 23.558], [0.066, 8.986, 19.293], [8.673, 8.115, 19.393], [8.652, 2.486, 21.556], [6.912, 7.693, 23.512], [6.918, 10.135, 23.561], [5.163, 3.734, 23.14], [5.111, 2.527, 19.421], [6.915, 1.075, 22.036], [6.798, 9.097, 19.274], [7.013, 1.299, 19.816], [3.414, 2.44, 23.508], [0.24, 9.845, 17.377], [3.418, 6.32, 22.035], [8.665, -0.044, 21.747], [2.873, 3.451, 15.549], [3.413, 4.883, 23.566], [1.721, 6.198, 18.066], [1.658, 2.48, 21.555], [-0.082, 4.88, 23.57], [8.66, 7.734, 21.555], [5.167, -0.043, 21.743], [6.772, 3.849, 19.624], [8.801, 4.051, 18.11], [5.357, 6.306, 18.107], [1.509, 2.457, 19.424], [7.015, 6.647, 19.937], [8.723, 6.63, 18.01], [5.168, 8.985, 23.133], [5.161, 2.483, 21.552], [3.593, 5.309, 18.074], [6.913, 4.884, 23.57], [8.586, 2.629, 19.516], [0.11, 3.907, 19.833], [-0.092, 2.438, 23.511], [8.662, 3.734, 23.145], [5.202, 7.85, 19.439], [5.167, 5.204, 21.751], [3.35, 1.294, 19.922], [6.915, 6.323, 22.04], [3.507, 6.463, 19.828], [3.489, 9.033, 19.748], [1.669, 8.982, 23.133], [-0.081, 6.317, 22.038], [6.838, 0.034, 17.751], [0.098, 8.123, 16.207], [1.674, 7.729, 21.548], [6.908, 2.441, 23.513], [3.422, 7.69, 23.506], [8.667, 5.208, 21.758], [1.766, 7.812, 19.409], [3.415, 1.071, 22.033], [-0.122, 5.284, 18.454], [-0.076, 6.629, 19.959], [8.728, 9.76, 17.817], [-0.29, 1.401, 19.87], [-0.076, 7.688, 23.505], [5.065, 0.964, 18.139], [1.667, 5.202, 21.748], [8.666, 8.986, 23.138], [4.776, 8.831, 17.49], [0.171, 0.686, 15.837], [-0.084, 10.129, 23.564], [7.136, 5.275, 18.211], [3.33, -0.086, 18.208], [5.393, 2.441, 15.222], [1.663, -0.046, 21.744], [-0.086, 1.07, 22.038], [1.664, 3.733, 23.141], [2.046, 8.889, 17.668], [5.168, 7.732, 21.548], [4.379, 7.912, 15.593], [1.483, 0.505, 12.103], [7.374, 10.331, 14.367], [5.029, 2.201, 11.647], [3.71, 1.901, 15.273], [2.183, 9.431, 12.322], [3.23, 3.691, 19.227], [3.39, 0.433, 16.055], [0.97, 5.676, 15.188], [3.062, 1.689, 13.574], [4.461, 8.66, 11.342], [7.252, 2.01, 17.182], [0.073, 3.253, 14.494], [5.109, 3.618, 17.61], [3.446, 2.609, 12.154], [1.216, 3.983, 15.686], [10.269, 5.301, 12.364], [8.309, 1.337, 14.341], [8.41, 8.894, 14.261], [0.901, 3.737, 17.36], [9.533, 9.15, 12.034], [1.544, 0.899, 18.106], [6.977, 4.536, 16.247], [-0.482, 1.548, 14.539]]}, "run_times": ["melt and quench of 2 cells with the learned potential PET-MAD, 64 runs (168 atoms): 3,401 to 5,595 s each on 4 vCPUs (AMD EPYC, Intel Xeon).", "r²SCAN relaxation, 128 runs (168 atoms): 415 to 2,333 s each on 16 vCPUs (AMD EPYC, Intel Xeon).", "HSE06 single point, 4 runs (168 atoms): 967 to 1,011 s each on 16 vCPUs (AMD EPYC)."]}